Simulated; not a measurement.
{"formula": "Li2O2", "space_group": "P-62m", "property": "point defect", "of": {"defect": "F on O's site", "site": ["O", "4h", "1/3", "2/3", 0.1917]}, "method": {"name": "HSE06 supercell at one k-point, with the atoms held where r²SCAN left them after a search in PBEsol, and corrected for its size", "program": "VASP 6.6.1, with our DFT code for the band gap and the permittivities, and pydefect 0.10.1 for the correction", "known_error": "Twenty donors' levels were 0.13 eV from measured ones on average, but the eight deeper than 0.1 eV were 0.3 off and the worst 1.2; it binds localised holes less deeply than our study in r²SCAN, by up to 2 eV in the widest gaps."}, "notes": ["Only the nearest neighbours are listed, so longer bonds may be left out.", "The remaining notes are on the crystal's structure and ground state.", "The gap in r²SCAN is typically 20 to 30% too narrow, by our tests."], "caution": "Some of these results are doubtful; see the notes after them.", "structure": {"cell": {"a": 5.306, "c": 3.953}, "sites": [["Li", "3f", 0.311, 0, 0], ["Li", "3g", 0.6449, 0, 0.5], ["O", "2e", 0, 0, 0.3097], ["O", "4h", "1/3", "2/3", 0.1917]], "relaxed_in": "r²SCAN", "starting_structure": "a guess, made by putting other elements into another crystal's structure, and relaxing or resizing it with learned potentials"}, "values": {"host_band_gap_eV": 4.23, "stable_charges": [0, -1], "further_charges_may_be_stable": true, "transition_levels": [{"charges": "0/-1", "above_valence_band_eV": null, "below_conduction_band_eV": null}]}, "ground_state": {"method": "r²SCAN", "program": "our DFT code", "energy_above_hull_meV_per_atom": 14, "magnetic_order": "none"}, "notes_on_the_results": {"notes": ["Charges from +1 to −1 were calculated, in a supercell of 96 atoms whose images lie 9.5 Å apart. There, at one mean-value k-point, away from Γ, VASP relaxed ten defect structures with PBEsol, and then, with r²SCAN, the best at each charge that the defect held. A relaxation stops, often at its first step in the second functional, once it is predicted to gain under 4 meV more in the first or 8 meV in the second, and that gain is counted. One that runs out of steps may have up to 50 meV left. The size correction (after Kumagai and Oba) uses a static permittivity of 6.8 to 11.5 by axis. Of two sites it is on the one that is lowest at a charge of +1, by 0.21 eV in PBEsol. Its other charges were started only there, and on another site its levels may differ.", "VASP then ran HSE06 on two of the defect's structures and on the perfect cell, with the atoms held. Those are the states that were stable in r²SCAN or might become so, and the hybrid hasn't tested any other charge. The valence-band top is the perfect cell's highest level, moved by r²SCAN's step from its k-point to the true top, and the gap of 4.2 eV is HSE06's by our DFT code.", "As the Fermi level rises through the gap, the defect's charge goes from 0 to −1. (0/−1) isn't settled: at a charge of 0, the study in r²SCAN, with self-interaction taken out, traps its hole, and the hybrid binds it less than that study does, and by under 0.6 eV if at all, on a structure from that study. It isn't known whether the defect can turn positive.", "Counting from the valence-band top, the study from r²SCAN's energies, in the same gap, has (0/−1) at 1.33 eV. That study's energy at a charge of 0 isn't plain r²SCAN's, whose self-interaction tends to spread a carrier. The trapped hole's energy is taken from its orbital, as calculated in the same structure without that carrier.", "At a charge of −1, it has 6 Li at 1.97 to 2.06 Å and 2 O at 2.20 to 2.23 Å, where O had 1 O at 1.52 Å and 6 Li at 1.98 to 2.10 Å, and lies 0.3 Å off the site.", "At a charge of −1, HSE06 leaves a force of 1.8 eV/Å, net of any in the perfect cell, on an atom, so that state might gain up to some tenths of an eV by relaxing. With self-interaction taken out, the study in r²SCAN traps a hole 1.33 eV from the valence-band top, at a charge of 0. Methods can differ by half an eV or more on such a carrier, even on one structure.", "These further numbers aren't settled. A state at a charge of 0 isn't counted, since a carrier is bound less than in r²SCAN with its self-interaction taken out. If it is counted, then by HSE06's own states, at 0 and −1, (0/−1) lies 0.59 eV above the valence-band top.", "No starting structure put a second hole into the first one's distortion, so a state with two may lie lower than any here, which would deepen its level or add one.", "HSE06 often makes so wide a gap too narrow, by a few tenths of an eV or, in the widest, by over 2 eV, so levels may lie further from one edge or both than is given, and one just inside the true gap may be missed.", "The remaining notes are on the crystal's structure and ground state.", "The crystal lies 14 meV per atom above another structure of this formula, one from the Materials Project in space group P6_3/mmc."]}, "run_times": {"this_property": ["Our DFT code, r²SCAN single point (12 atoms, 150 k-points): 6 s on 4 vCPUs (AMD EPYC).", "Our DFT code, HSE06 single point (12 atoms, 150 k-points): 11 s on 16 vCPUs (AMD EPYC).", "Our DFT code, r²SCAN single point with band energies (12 atoms, 288 k-points, bands at 4 k-points): 7 s on 4 vCPUs (AMD EPYC).", "Our DFT code, r²SCAN DFPT Γ-point phonons, permittivity and Born charges with their ground state (12 atoms, 150 k-points, further k-points of its own for the field's response): 25 s on 16 vCPUs (AMD EPYC).", "pydefect, finite-size charge corrections, 24 runs: 2 to 3 s each on 4 vCPUs, summing to 49 s.", "Its runs, timed or not, include those on the perfect crystal, and the semilocal search for the defect's structures."]}}